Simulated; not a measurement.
{"formula": "NiV2O6·4H2O", "space_group": "C2/c", "property": "electronic permittivity and Born charges", "method": {"name": "HSE06 perturbation theory, with the ions held, on the structure from r²SCAN+U (U = 2.4 eV on Ni and 1 eV on V), in its magnetic order", "program": "dft", "known_error": "In our tests of HSE06 on 15 magnetic insulators, beside four in which it gave no value or didn't finish, the electronic permittivity was typically 6% from the measured one, and no crystal's mean error was much over 10%, except in two compounds of Eu, whose values were 20 and 51% too high, but no tested crystal was molecular or hydrogen-bonded."}, "notes": ["The indices and the reflectance, at normal incidence, hold well below the gap and above the vibrations, and the polarisability is by Clausius and Mossotti's relation. A single permittivity is a mean over directions, and the single index and the reflectance follow from the mean electronic permittivity. The principal indices are listed lowest first, and the birefringence is their spread.", "Tensors have x along a and y in the plane of a and b, and a Born tensor is that of the atom at its site's listed position, with a row for each direction of the field. An element's sites are numbered in the structure's order.", "The structure's stability wasn't tested in HSE06.", "The remaining notes are on the crystal's structure and ground state.", "In our tests on oxides of divalent Mn or Ni, the gap in r²SCAN with a U was mostly too narrow, by up to 1.8 eV.", "r²SCAN+U can choose the wrong magnetic order, or give one to a crystal that really has none."], "caution": "The crystal's structure or ground state is in some doubt; see the notes after the results.", "structure": {"cell": {"a": 13.422, "b": 9.599, "c": 6.849, "beta": 112.04}, "sites": [["Ni", "4c", 0.25, 0.25, 0], ["V", "8f", 0.1046, 0.0315, 0.1941], ["O", "8f", 0.059, 0.0477, 0.4257], ["O", "8f", 0.1153, 0.3337, 0.7884], ["O", "8f", 0.1269, 0.3954, 0.4157], ["O", "8f", 0.1563, 0.1833, 0.1704], ["O", "8f", 0.2083, 0.0714, 0.8234], ["H", "8f", 0.1018, 0.4296, 0.8197], ["H", "8f", 0.1131, 0.3376, 0.6433], ["H", "8f", 0.1345, 0.326, 0.3177], ["H", "8f", 0.199, 0.43, 0.4939]], "relaxed_in": "r²SCAN+U (U = 2.4 eV on Ni and 1 eV on V)", "starting_structure": "a calculated one from the Materials Project"}, "values": {"electronic_permittivity": 3.15, "refractive_index": 1.77, "principal_refractive_indices": [1.735, 1.74, 1.845], "birefringence": 0.11, "reflectance_below_the_gap": 0.078, "electronic_polarisability_Å3_per_formula_unit": 20.4, "electronic_permittivity_tensor": [[3.02, 0, -0.05], [0, 3.03, 0], [-0.05, 0, 3.4]], "born_charges_e": [{"site": "Ni", "mean": 2.31, "tensor": [[2.15, 0.8, 0.07], [0.83, 2.55, -0.21], [0.01, 0.35, 2.23]]}, {"site": "V", "mean": 4.15, "tensor": [[3.75, -0.1, -0.35], [-0.02, 3.25, -0.51], [-0.28, 0.16, 5.46]]}, {"site": "O1", "mean": -2.22, "tensor": [[-2.2, -0.14, 0.65], [-0.19, -0.48, 0.42], [0.75, 0.8, -3.98]]}, {"site": "O2", "mean": -1.08, "tensor": [[-0.95, 0.01, -0.02], [0.05, -1.11, 0.03], [-0.02, -0.13, -1.19]]}, {"site": "O3", "mean": -1.1, "tensor": [[-0.73, -0.27, 0.01], [-0.07, -1.37, -0.1], [0.04, -0.07, -1.2]]}, {"site": "O4", "mean": -1.61, "tensor": [[-1.32, -1.14, 0.32], [-1.04, -2.61, 0.11], [0.4, 0.07, -0.91]]}, {"site": "O5", "mean": -1.6, "tensor": [[-1.34, -0.86, -0.61], [-0.92, -1.7, -0.79], [-0.72, -0.84, -1.77]]}, {"site": "H1", "mean": 0.62, "tensor": [[0.46, -0.04, 0.02], [-0.03, 1.01, 0.3], [0.05, 0.25, 0.37]]}, {"site": "H2", "mean": 0.59, "tensor": [[0.49, 0.11, -0.27], [0.15, 0.33, -0.07], [-0.3, -0.01, 0.96]]}, {"site": "H3", "mean": 0.6, "tensor": [[0.3, 0.09, 0.02], [-0.17, 0.98, 0.47], [-0.1, 0.35, 0.53]]}, {"site": "H4", "mean": 0.5, "tensor": [[0.47, 0.26, 0.2], [0.17, 0.42, 0.08], [0.19, 0.21, 0.61]]}]}, "ground_state": {"method": "r²SCAN+U", "program": "dft", "energy_above_hull_meV_per_atom": 15, "magnetic_order": "antiferromagnetic", "kind_of_order_is_decided_in_this_method": false}, "notes_on_the_results": {"notes": ["The remaining notes are on the crystal's structure and ground state.", "The magnetic order is undecided, since the lowest states are too close to rank with confidence.", "The gap depends on the order: in r²SCAN+U and on the same k-points, another state, with a net moment of 2.0 μB per formula unit, has a gap that is 0.10 eV narrower."]}, "run_times": {"this_property": ["HSE06 single point (42 atoms, 12 k-points, spin-polarised): 70 s on 16 vCPUs (Intel Xeon).", "HSE06 DFPT permittivity and Born charges with their ground state (42 atoms, 12 k-points, further k-points of its own for the field's response, spin-polarised): 12 min on 32 vCPUs (Intel Xeon).", "Together these used 6.6 vCPU-hours."]}}